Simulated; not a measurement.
{"formula": "Ba2MgAs2", "space_group": "Cmc2_1", "property": "self-trapping of a carrier as a small polaron", "of": {"carrier": "hole"}, "method": {"name": "r²SCAN+rVV10 supercell at one k-point, searched from several distortions in PBEsol, with the carrier's self-interaction avoided by taking its energy from an orbital of the distorted, neutral cell and its forces from a run with a twentieth of it", "program": "VASP 6.6.1, with our DFT code for the permittivities", "known_error": "In 34 cases in oxides and halides, of which only three were free holes, it agreed with measurement on whether a carrier traps itself."}, "notes": ["A starting distortion around a single atom was calculated for As and Ba, and for no other element.", "Only a few of the crystal's bonds and sites were distorted, so a trap elsewhere isn't ruled out.", "The remaining notes are on the crystal's structure and ground state.", "The gap in r²SCAN+rVV10 is typically 20 to 30% too narrow, by our tests."], "caution": "Some of these results are doubtful; see the notes after them.", "structure": {"cell": {"a": 4.58, "b": 17.3, "c": 8.138}, "sites": [["Ba", "4a", 0, 0.0422, 0], ["Ba", "4a", 0, 0.2037, 0.3275], ["Mg", "4a", 0, 0.4072, 0.1411], ["As", "4a", 0, 0.168, 0.7135], ["As", "4a", 0, 0.4437, 0.8031]], "relaxed_in": "r²SCAN+rVV10", "starting_structure": "a calculated one from the Open Quantum Materials Database"}, "values": {"trapping_energy_eV": 0.0}, "ground_state": {"method": "r²SCAN+rVV10", "program": "our DFT code", "energy_above_hull_meV_per_atom": 0, "magnetic_order": "none"}, "notes_on_the_results": {"notes": ["The supercell has 50 atoms, and its images lie 12.1 Å apart. In that cell, at one mean-value k-point, away from Γ, VASP relaxed four starting distortions with PBEsol, in which none bound the hole, and then the likeliest of them with r²SCAN+rVV10. In r²SCAN+rVV10, at that k-point, the undistorted cell's highest filled orbital is 82% on As and 16% on Ba, counting only what lies within spheres about the atoms.", "No self-trapped hole was found. From the likeliest starting structure it spread too far to count as localised in both functionals, even when the forces that it exerts on the atoms were artificially increased. So the trapping energy is given as 0. A large polaron, wider than the cell, isn't ruled out.", "Another form of this crystal is 2 meV per atom lower, so this one may be unstable to a distortion that this supercell can't hold."]}, "run_times": {"this_property": ["Our DFT code, r²SCAN single point, 2 runs (10 atoms): 12 s (36 k-points) and 25 s (144 k-points) on 4 vCPUs (AMD EPYC).", "Our DFT code, r²SCAN single point with band energies, 2 runs (10 atoms, 36 k-points): 18 s (bands at 17 k-points) and 36 s (bands at 62 k-points) on 4 vCPUs (AMD EPYC).", "Our DFT code, r²SCAN DFPT Γ-point phonons, permittivity and Born charges with their ground state (10 atoms, 80 k-points, further k-points of its own for the field's response): 79 s on 16 vCPUs (AMD EPYC).", "pydefect, finite-size charge corrections, 2 runs: 2 to 3 s each on 4 vCPUs (AMD EPYC)."]}}